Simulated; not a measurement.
{"formula": "Cs4PbBr6", "space_group": "R-3c", "property": "the optical frequencies, with the atoms that move in each", "method": {"name": "lattice dynamics at Γ, starting from the crystal as relaxed in optB88-vdW", "program": "VASP 6.6.1", "run_in": "optB88-vdW", "as_run": ["VASP calculated the vibrations at Γ from displacements in optB88-vdW, for the relaxed crystal."], "in_general": "The harmonic frequencies at the zone centre of the primitive cell are calculated in the ground state's own method and magnetic order, for a metal or an insulator. They leave out the longitudinal shift, anharmonicity and the rest of the zone, so they can't show that a crystal is stable. Against 15 or more crystals' measurements, r²SCAN's and HSE06's highest frequency was typically 2 or 3% off, more if soft. Our DFT code gives the force constants, or VASP the forces on displaced atoms, from which our own scripts take them. The scripts impose the crystal's symmetry and the acoustic sum rule, and find the modes."}, "notes": ["VASP calculated the vibrations at Γ from displacements in optB88-vdW, for the relaxed crystal."], "caution": "Some of these results are doubtful; see the notes after them.", "structure": {"cell": {"a": 13.634, "c": 17.271}, "sites": [["Cs", "6a", 0, 0, 0.25], ["Cs", "18e", 0.3783, 0, 0.25], ["Pb", "6b", 0, 0, 0], ["Br", "36f", 0.0311, 0.1963, 0.3971]], "relaxed_in": "optB88-vdW", "starting_structure": "a measured one from the Crystallography Open Database"}, "values": {"lowest_optical_vibration_at_Γ_in_cm⁻¹": 18, "highest_vibration_at_Γ_without_the_longitudinal_shift_in_cm⁻¹": 122}, "notes_on_the_results": {"notes": ["Optical vibrations at Γ in cm⁻¹, each with the element that has the largest share of its kinetic energy: 18 (×2, 66% Cs), 35 (×2, 42% Br), 37 (38% Pb), 37 (×2, 62% Cs), 38 (79% Cs), 41 (68% Cs), 41 (×2, 72% Cs), 41 (54% Cs), 44 (×2, 79% Cs), 46 (58% Cs), 47 (56% Br), 50 (×2, 83% Cs), 50 (×2, 59% Cs), 52 (67% Br), 56 (56% Cs), 58 (×2, 54% Cs), 58 (66% Br), 59 (×2, 87% Cs), 64 (81% Br), 66 (×2, 86% Br), 67 (×2, 90% Br), 67 (59% Cs), 70 (63% Br), 73 (×2, 56% Br), 74 (×2, 65% Br), 74 (86% Cs), 75 (×2, 86% Br), 78 (×2, 95% Br), 85 (×2, 67% Br), 86 (×2, 73% Br), 87 (58% Br), 87 (98% Br), 88 (94% Br), 90 (×2, 51% Br), 97 (53% Cs), 99 (58% Br), 99 (45% Cs), 102 (×2, 98% Br), 106 (×2, 61% Br), 108 (×2, 97% Br), 119 (99% Br), 122 (100% Br). In a polar crystal these are the transverse frequencies.", "The lowest frequency is too near zero to tell whether the crystal would distort, since for such a vibration a real one under 20 cm⁻¹ can't be told from an imaginary one.", "Each element's frequency in cm⁻¹, if one of its atoms moved in every primitive cell, all in step, with the other atoms held, as a root mean square over sites and directions: Cs 57, Pb 71 and Br 79. The root mean square of all the frequencies at Γ, with the three acoustic ones as zero, is 71 cm⁻¹."], "on_the_method": {"caveats": ["The lowest frequency is too near zero to tell whether the crystal would distort, since for such a vibration a real one under 20 cm⁻¹ can't be told from an imaginary one."]}}, "run_times": {"this_calculation": ["VASP, optB88-vdW forces in one displaced cell for Γ phonons, 11 runs (22 atoms, 3×3×3 k-mesh): 5.4 to 9.5 min each on 16 vCPUs, summing to 85 min."]}}